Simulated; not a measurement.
{"kind": "a ferroelectric domain wall's energy and its barrier to moving", "material": "Hf₀.₅Zr₀.₅O₂ (ordered, in planes that alternate along c)", "phase": "the polar orthorhombic phase (Pca2₁), with its long axis a, its polar and spacer layers of oxygen stacked along b, and its polar axis c. Its non-polar parent is taken as the cubic fluorite", "condition": "a bulk crystal strained across its polar axis, by −1% in both directions, with c relaxed, as in a film", "wall": "180° wall on (100), with the tetragonal pattern kept and the polar layers in register", "domains": "B is A under the operation (−a,b,−c) about a cation's site of the cubic fluorite. The tetragonal pattern is the oxygen columns' alternating shift along a.", "route": "As the wall moves, each oxygen stays within its own tetrahedron of cations.", "method": "Plane-wave PAW DFT at 0 K, with no applied field and no zero-point energy, in our DFT code, whose builds are named with the runs below. The main method is r²SCAN+rVV10, on whose forces the structures were relaxed. The periodic cell has 120 sites and two walls, and is 52 Å long. Its first two vectors are the single domain's, and its third was free, under that domain's own stress, so that the energies are enthalpies. The two domains were joined at a plane and relaxed, from 1 start. The learned potential PET-MAD then relaxed 15 shaken or shifted copies of one wall, and found no other low form that passed our tests. The step is a climbing elastic band of 7 images, on which one wall moves by 2.60 Å to its next like place, everywhere at once. PET-MAD relaxed 6 starting paths, and DFT 2 of them, with steps that the potential proposed. For those starts and steps, a rough term for long-range electric fields was added to the potential. All that was done again in r²SCAN and PBEsol, each from its own relaxed crystal. The values in LDA and HSE06 are single points on the main method's structures, stretched to each one's own lattice, which tend to agree better than separate relaxations would. Our DFT code's energies are on a 4×4×1 k-mesh through Γ, where the relaxations had it shifted, at a cutoff of 540 eV (510 in HSE06). Its search for lower electronic states was on for each of those points, which were closed shells, without spin. A real wall moves far more easily, by small nuclei and with the help of heat.", "numerical_checks": "In a few early wurtzites and PbTiO₃, VASP's wall energies and barriers on the same structures lay within 3% of these. In 19 walls a search three times as wide changed no energy by over 0.1%, and lowered no barrier by over 3.4 mJ/m² (7%). In short cells of 17 wurtzites and PbTiO₃ the RPA's wall energies lay 3 to 14% over r²SCAN's, and its barriers within 9%. In AgI, CuI and CuBr its energies were 25 to 290% higher, and its barriers up to 41%. In nine fluorites its energies lay within 3%, but for the Pbca wall's, which were about 10 mJ/m² (35 to 71%) lower, and its barriers were up to 54% higher. In longer cells GaN's values moved by under 1%, and the energy and barrier of PbTiO₃'s 90° wall by 1.5 and 11%.", "series": ["The 180° wall on (100), with the tetragonal pattern kept and the polar layers in register, moving so that each oxygen stays within its own tetrahedron of cations, in bulk Hf₀.₅Zr₀.₅O₂ (ordered, in planes that alternate along c) that is strained across its polar axis, changing the biaxial strain"], "lab_check": "No measured wall energy, barrier or binding energy was found for HfO₂ or ZrO₂, so these values are unchecked. Of the first twelve 180° walls calculated in Hf₀.₅Zr₀.₅O₂, the main method's lowest is the one that is locally Pbca, which is the one that has been imaged (PMC8814215). That is a weak test, since earlier calculations agree. A preprint's line scans find more La at two of HfO₂'s walls than in the domains (arXiv:2603.15041), and our mark, set beforehand, was that La paired with a vacancy binds by over 0.05 eV at more than half of the walls. It does so at four of the six that were calculated, one of them by only 0.07 eV, and the other two give no binding, since the vacancy hops. That too is weak, as it tests only a sign, and our rule for telling a hop was settled after those runs.", "doubts": ["Some of these results are doubtful; see the notes after them."], "wall_energy_mJ_per_m2": {"r²SCAN+rVV10": 273.0, "r²SCAN": 248.6, "PBEsol": 237.2, "LDA": 254.8, "HSE06": 221.4}, "barrier_to_one_step_mJ_per_m2": {"r²SCAN+rVV10": 89.8, "r²SCAN": 94.7, "PBEsol": 95.5, "LDA": 93.7, "HSE06": 90.3}, "agreement": "The methods agree on the sign of the wall's energy, and span 19% of the largest value. The methods agree on the sign of the barrier, and span 6% of the largest value.", "frame": "The wall lies in the xy plane, with the domain A above it and B below, and a step moves it upwards, so that B grows. From the non-polar parent, A's cations are shifted against its anions towards +x, and B's towards −x, and at a 90° wall both towards +z as well. A row is a line of atoms along x.", "in_r²SCAN+rVV10": {"single_domain": {"lattice_Å": {"a": 5.198, "b": 4.989, "c": 5.096}, "tensile_stress_GPa": {"a": -5.0, "b": -4.9, "c": 0.0}, "change_of_polarisation_as_the_wall_passes_by_Berry_phases_µC_per_cm2": 114.2}, "expansion_across_the_wall_pm": 1, "offset_of_A's_cation_lattice_from_B's_along_x_and_y_pm": [44, 31], "rows_across_the_wall": {"columns": "element, height above the wall (Å), shift along x (Å) from the middle of its four cations in the cubic parent", "rows": ["O -7.8 0.578", "O -7.8 0.007", "O -5.2 0.561", "O -5.2 0.008", "O -2.6 0.474", "O -2.6 0.007", "O 0.0 0.000", "O 0.0 0.000", "O 2.6 -0.474", "O 2.6 -0.007", "O 5.2 -0.561", "O 5.2 -0.008", "O 7.8 -0.578", "O 7.8 -0.007"]}, "bonds_and_charges": {"about": "An ion's neighbours are the counter-ions within 1.27 times the mean of its three shortest bonds.", "in_a_domain": {"O": {"least_and_most_Bader_charge": [-1.36, -1.34]}, "Hf": {"ions_by_number_of_neighbours": {"7": 2}, "shortest_mean_longest_bond_Å": [2.023, 2.135, 2.216], "least_and_most_Bader_charge": [2.73, 2.73]}, "Zr": {"ions_by_number_of_neighbours": {"7": 2}, "shortest_mean_longest_bond_Å": [2.023, 2.15, 2.233], "least_and_most_Bader_charge": [2.69, 2.69]}}, "within_2.9_Å_of_the_wall": {"O": {"least_and_most_Bader_charge": [-1.37, -1.34]}, "Hf": {"ions_by_number_of_neighbours": {"7": 2}, "shortest_mean_longest_bond_Å": [2.017, 2.131, 2.209], "least_and_most_Bader_charge": [2.72, 2.72]}, "Zr": {"ions_by_number_of_neighbours": {"7": 2}, "shortest_mean_longest_bond_Å": [2.038, 2.144, 2.282], "least_and_most_Bader_charge": [2.69, 2.69]}}, "the_same_at_the_top_of_the_step": {"Hf": {"ions_by_number_of_neighbours": {"7": 2, "8": 1}, "shortest_mean_longest_bond_Å": [2.025, 2.159, 2.321], "least_and_most_Bader_charge": [2.73, 2.74]}, "Zr": {"ions_by_number_of_neighbours": {"6": 1, "7": 2}, "shortest_mean_longest_bond_Å": [2.013, 2.133, 2.261], "least_and_most_Bader_charge": [2.68, 2.7]}, "O": {"least_and_most_Bader_charge": [-1.36, -1.33]}}}, "step": {"wall's_area_in_the_cell_Å2": 25.4, "images'_energies_meV": [0, 10, 47, 114, 142, 111, 47, 12, 0], "share_of_the_step's_dipole_by_formal_charges": [0.0, 0.01, 0.1, 0.27, 0.5, 0.73, 0.9, 0.97, 1.0], "furthest_move": "O, by 0.73 Å"}}, "in_r²SCAN": {"lattice_Å": {"a": 5.213, "b": 5.0, "c": 5.11}, "tensile_stress_GPa": {"a": -4.8, "b": -4.8, "c": 0.0}, "change_of_polarisation_as_the_wall_passes_by_Berry_phases_µC_per_cm2": 110.7}, "in_PBEsol": {"lattice_Å": {"a": 5.19, "b": 4.983, "c": 5.09}, "tensile_stress_GPa": {"a": -4.8, "b": -4.7, "c": 0.0}, "change_of_polarisation_as_the_wall_passes_by_Berry_phases_µC_per_cm2": 115.0}, "band_edges": {"about": "On the k-mesh, with the potentials lined up in the middles of the domains.", "r²SCAN+rVV10": {"gap_of_a_single_domain_eV": 4.523, "gap_of_the_cell_with_walls_eV": 4.202, "shifts_of_its_valence_and_conduction_edges_eV": [0.18, -0.14]}, "HSE06": {"gap_of_a_single_domain_eV": 5.64, "gap_of_the_cell_with_walls_eV": 5.323, "shifts_of_its_valence_and_conduction_edges_eV": [0.18, -0.13]}}, "structure_in_r²SCAN+rVV10": {"about": "The atoms within 5.5 Å of the plane where the domains were joined, in Å.", "cell": [[5.096, 0.0, 0.0], [0.0, 4.989, 0.0], [0.224, 0.008, 52.004]], "atoms": ["O 1.073 3.794 -5.291", "O 3.639 3.781 -5.116", "O 1.624 1.454 -4.604", "Hf -0.195 2.421 -4.065", "Zr 2.348 -0.227 -3.738", "O 1.081 3.392 -2.702", "O 3.651 3.386 -2.496", "O 1.518 0.802 -2.067", "O 4.150 0.773 -3.163", "Hf -0.160 -0.264 -1.459", "Zr 2.350 2.416 -1.141", "O 1.254 3.869 -0.105", "O 3.841 3.614 0.105", "O 1.314 1.420 0.489", "O 3.782 1.075 -0.488", "Hf 0.159 2.758 1.459", "Zr 2.745 0.077 1.141", "O 1.443 4.096 2.496", "O 4.013 4.090 2.702", "O 0.945 1.720 3.163", "O 3.577 1.691 2.068", "Hf 0.194 0.073 4.065", "Zr 2.746 2.721 3.738", "O 1.455 3.701 5.116", "O 4.021 3.688 5.291", "O 3.470 1.040 4.604"]}, "notes_on_the_results": {"doubts": ["In r²SCAN+rVV10: The cell's two walls aren't alike, so the energy rests on their mean, while the step is one's."]}, "run_times": ["r²SCAN+rVV10 relaxation of the unit cell in our DFT code, with starts or steps proposed by the learned potential PET-MAD, and its Berry phases, 2 runs (12 atoms): 55 to 88 s each on 8 vCPUs (AMD EPYC).", "r²SCAN+rVV10 relaxations and elastic bands of a clean wall in our DFT code, with starts or steps proposed by the learned potential PET-MAD and a rough term for long-range fields (120 atoms): 4,220 s on 16 vCPUs (AMD EPYC).", "r²SCAN+rVV10 single points in our DFT code, with a search for lower electronic states (120 atoms): 852 s on 16 vCPUs (AMD EPYC).", "LDA relaxation of the unit cell in our DFT code, with starts or steps proposed by the learned potential PET-MAD, and its Berry phases, 2 runs (12 atoms): 55 to 106 s each on 8 vCPUs (AMD EPYC).", "LDA single points in our DFT code, with a search for lower electronic states (120 atoms): 157 s on 16 vCPUs (AMD EPYC).", "HSE06 relaxation of the unit cell in our DFT code, with starts or steps proposed by the learned potential PET-MAD, 2 runs (12 atoms): 60 to 95 s each on 8 vCPUs (AMD EPYC).", "HSE06 single points in our DFT code, with a search for lower electronic states (120 atoms): 113 s on one H200.", "r²SCAN relaxation of the unit cell in our DFT code, with starts or steps proposed by the learned potential PET-MAD, and its Berry phases, 2 runs (12 atoms): 61 to 98 s each on 8 vCPUs (AMD EPYC).", "r²SCAN relaxations and elastic bands of a clean wall in our DFT code, with starts or steps proposed by the learned potential PET-MAD and a rough term for long-range fields (120 atoms): 4,519 s on 16 vCPUs (AMD EPYC).", "r²SCAN single points in our DFT code, with a search for lower electronic states (120 atoms): 679 s on 16 vCPUs (AMD EPYC).", "PBEsol relaxation of the unit cell in our DFT code, with starts or steps proposed by the learned potential PET-MAD, and its Berry phases, 2 runs (12 atoms): 62 to 103 s each on 8 vCPUs (AMD EPYC).", "PBEsol relaxations and elastic bands of a clean wall in our DFT code, with starts or steps proposed by the learned potential PET-MAD and a rough term for long-range fields (120 atoms): 2,306 s on 16 vCPUs (AMD EPYC).", "PBEsol single points in our DFT code, with a search for lower electronic states (120 atoms): 249 s on 16 vCPUs (AMD EPYC)."]}